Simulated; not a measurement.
{"formula": "La2NiPtP2", "space_group": "P-6m2", "property": "phonon-limited electrical resistivity", "method": {"name": "Harmonic phonons and their coupling to the electrons by linear response in r²SCAN, without spin–orbit coupling, and then the Boltzmann equation, whose result our own script scales to the converged plasma energy", "program": "dft", "known_error": "In our tests it gave 0.35 to 1.6 times the measured resistivities of 37 compounds, and typically 0.85 times."}, "notes": ["Ni and Pt are ordered here on sites with like surroundings, over which a real sample may mix them at random. The resistivity is the ordered model's. Scattering by disorder is left out, and can far outweigh the phonons', so the disordered alloy's may be many times higher.", "The mesh of phonons stands for a supercell 12 Å wide. The electrons' smearing of 0.4 eV, with which the phonons were calculated, can hide a weak charge-density wave. For the sums over the Fermi surface, the phonons and their coupling were interpolated onto a much denser mesh.", "The resistivity that is given without an axis is the inverse of the conductivity's mean over directions, the mean free path is a mean too, and the plasma energy a root mean square.", "The wire is a square one along the best of three directions at right angles, whose walls scatter every electron diffusely. Wires in other directions may differ: in our two tests on cubic metals, they gave up to 7% more in NiAl, and about twice as much in ReO₃.", "Spin–orbit coupling is left out, which may matter with Pt.", "In our tests on 20 superconductors, λ in r²SCAN was typically 1.5 times the value inferred from experiment."], "caution": "Some of these results are doubtful; see the notes after them.", "structure": {"cell": {"a": 4.122, "c": 8.273}, "sites": [["La", "2g", 0, 0, 0.2424], ["Ni", "1c", "1/3", "2/3", 0], ["Pt", "1f", "2/3", "1/3", 0.5], ["P", "1d", "1/3", "2/3", 0.5], ["P", "1e", "2/3", "1/3", 0]], "relaxed_in": "r²SCAN", "starting_structure": "a calculated one from the Open Quantum Materials Database"}, "values": {"resistivity_300K_microohm_cm": 42, "resistivity_by_axis_300K_microohm_cm": {"a": 32, "c": 110}, "resistivity_rise_300K_percent_per_K": 0.36, "resistivity_77K_microohm_cm": 7.2, "resistivity_of_8nm_wire_along_best_of_three_axes_300K_microohm_cm": 50, "current_weighted_mean_free_path_300K_nm": 7.1, "drude_lifetime_300K_fs": 15, "electronic_thermal_conductivity_by_wiedemann_franz_300K_W_per_m_K": 18, "plasma_energy_eV": 2.8, "plasma_energy_by_axis_eV": {"a": 3.3, "c": 1.7}, "root_mean_square_fermi_speed_1e6_m_per_s": 0.45, "states_of_both_spins_at_fermi_level_per_eV_per_atom": 0.3, "electron_phonon_coupling_lambda": 0.29, "transport_electron_phonon_coupling": 0.29, "phonon_energy_below_which_half_of_the_transport_coupling_lies_meV": 14, "phonon_energy_below_which_half_of_the_resistivity_at_77K_lies_meV": 12}, "ground_state": {"method": "r²SCAN", "program": "dft", "energy_above_hull_meV_per_atom": 17, "magnetic_order": "none"}, "notes_on_the_results": {"notes": ["A separate calculation in PBEsol, with spin–orbit coupling, found an imaginary harmonic phonon, of 4.9i meV. So the crystal may distort, or its softest phonons may depend much on the method or the meshes, and these values may be well off.", "The density of states is averaged over much less than 0.1 eV, and a mean over that range differs from it.", "In μΩ cm, the resistivity is 1207 times the transport coupling, λ_tr, over the square of the plasma energy in eV, times 0.96 for how fully 300 K excites the phonons, and times 0.99 for the rest: the current favours the states that scatter least, and the bands change within kT of the Fermi level. The rise with temperature and the value at 77 K are by Ziman's formula, which at 77 K lay 10 to 80% above the full Boltzmann equation in our tests.", "The mean free path isn't scaled to the converged plasma energy, and its convergence with the mesh for the Fermi surface wasn't checked. With an eighth of the points on the mesh for the Fermi surface, the resistivity comes out within 1%, and the wire's differs by under 1%. The full mesh's density of states is within 3% of the converged one. The phonons' own mesh wasn't refined. At q = (0.5, 0, 0) and q = (0.5, 0, 0.5) in the reciprocal axes of the cell that is given, where a distortion would double the primitive cell, the phonons are merely interpolated, so an instability there could be missed."]}, "run_times": {"this_property": ["r²SCAN single point, 2 runs (6 atoms): 7 s (108 k-points) and 19 s (864 k-points) on 4 vCPUs (Intel Xeon).", "r²SCAN relaxation (6 atoms, 405 k-points, 5 steps): 23 s on 4 vCPUs (Intel Xeon).", "r²SCAN relaxation (6 atoms, 864 k-points, 6 steps): 13 s on 16 vCPUs (Intel Xeon).", "r²SCAN DFPT electron–phonon coupling with its ground state, Boltzmann resistivity and Eliashberg equations (6 atoms, 486 k-points, 18-point q-mesh, 9,216-point fine k- and q-mesh): 7.9 min on 60 vCPUs (Intel Xeon).", "Together these used 8.0 vCPU-hours."]}}